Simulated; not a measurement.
{"formula": "AcAg(SeO4)2", "space_group": "P-1", "property": "relaxed structure and formation energy", "method": {"name": "r²SCAN", "program": "dft", "known_error": "On oxides and halides in our tests, it missed measured formation enthalpies by 0.07 eV per atom and volumes by 1% on average."}, "notes": ["The values with spin–orbit coupling rest on a further run, with no atom moved. All the others leave it out.", "The hull is built from a list of measured and predicted phases of these elements, in the same method. Most of those were relaxed by a learned potential and then loosely by DFT, which in a few left the potential's cell as it was.", "In our tests the cohesive energies of 22 transition metals missed by 0.4 eV per atom on average, and a compound carries its elements' errors in proportion.", "A label such as Se1 counts that element's sites, in the structure's order.", "The formation energy is relative to fcc Ag, fcc Ac, trigonal Se and O₂ molecules.", "Actinium has no stable isotope, so this crystal is radioactive.", "r²SCAN puts Cu's and Ag's filled d levels too high, so such a compound's gap is typically 0.8 to 1.5 eV too narrow, and can close."], "caution": "Some of these results are doubtful; see the notes after them.", "structure": {"cell": {"a": 6.893, "b": 7.413, "c": 7.08, "alpha": 88.68, "beta": 75.32, "gamma": 86.96}, "sites": [["Ag", "2i", 0.0982, 0.1576, 0.2161], ["Ac", "2i", 0.3771, 0.6786, 0.2795], ["Se", "2i", 0.1227, 0.333, 0.6965], ["Se", "2i", 0.3868, 0.827, 0.8087], ["O", "2i", 0.0152, 0.1781, 0.5993], ["O", "2i", 0.0567, 0.5083, 0.2333], ["O", "2i", 0.2277, 0.2587, 0.8699], ["O", "2i", 0.2237, 0.8818, 1.0149], ["O", "2i", 0.2685, 0.7935, 0.6395], ["O", "2i", 0.3208, 0.4089, 0.533], ["O", "2i", 0.439, 0.0271, 0.2692], ["O", "2i", 0.5045, 0.362, 0.1258]], "relaxed_in": "r²SCAN", "before_relaxation": {"source": "a guess, made by putting other elements into another crystal's structure, and relaxing or resizing it with learned potentials", "space_group": "P-1", "cell": {"a": 6.843, "b": 7.259, "c": 7.544, "alpha": 80.92, "beta": 82.27, "gamma": 89.48}, "sites": [["Ag", "2i", 0.0668, 0.1937, 0.2049], ["Ac", "2i", 0.3461, 0.6925, 0.3095], ["Se", "2i", 0.1393, 0.3097, 0.7211], ["Se", "2i", 0.4271, 0.7856, 0.7934], ["O", "2i", 0.0038, 0.1401, 0.6732], ["O", "2i", 0.0202, 0.5179, 0.2671], ["O", "2i", 0.255, 0.2485, 0.8983], ["O", "2i", 0.2819, 0.796, 0.9837], ["O", "2i", 0.2885, 0.784, 0.6306], ["O", "2i", 0.3211, 0.3767, 0.5527], ["O", "2i", 0.4194, 0.0345, 0.2577], ["O", "2i", 0.4402, 0.4037, 0.1828]]}}, "values": {"formation_energy_eV_per_atom": -1.43, "energy_above_hull_meV_per_atom": 0, "cohesive_energy_eV_per_atom": 4.28, "band_gap_eV": 2.74, "gap_is_direct": false, "least_direct_gap_eV": 2.78, "density_g_per_cm3": 5.9, "volume_Å3_per_atom": 14.56, "magnetic_order": "none", "formation_energy_with_spin_orbit_eV_per_atom": -1.425, "band_gap_with_spin_orbit_eV": 2.65, "least_direct_gap_with_spin_orbit_eV": 2.68, "dimensions_of_bonding": 3, "is_polar": false, "nearest_neighbours_Å": {"Se–O": 1.64, "Ag–O": 2.48, "Ac–O": 2.62}, "neighbours": {"Ag": "7 O at 2.48 to 2.84 Å [2 more O at 3.10 to 3.17 Å]", "Ac": "10 O at 2.62 to 2.80 Å", "Se1 and Se2": "4 O at 1.64 to 1.67 Å [SeO₄ tetrahedron, angles 101 to 115°]", "O1": "1 Se at 1.65 Å, 2 Ag at 2.63 and 2.84 Å and 1 Ac at 2.78 Å", "O2, O3, O4, O5 and O7": "1 Se at 1.64 to 1.65 Å, 1 Ag at 2.48 to 2.61 Å and 1 Ac at 2.62 to 2.76 Å", "O6 and O8": "1 Se at 1.66 to 1.67 Å and 2 Ac at 2.62 to 2.80 Å"}, "lowest_mixture_of_other_formulas": [{"formula": "Ac2(SeO4)3", "space_group": "C2/c", "share_of_atoms": 0.708, "formation_energy_eV_per_atom": -1.775, "structure_is_by_analogy": true}, {"formula": "Ag2SeO4", "space_group": "Fddd", "share_of_atoms": 0.292, "formation_energy_eV_per_atom": -0.54, "structure_is_from": "the Materials Project"}], "energy_above_that_mixture_meV_per_atom": -15}, "notes_on_the_results": {"notes": ["DFT reaches this structure both by itself and after a learned potential has taken the relaxation's first steps. No distortion of lower symmetry was looked for, except any that an order of spins or orbitals brings, so the crystal may be unstable against one.", "The crystal's relaxation moved far from the starting structure.", "Through its 7 O, Ag shares a face with 1 Ac, edges with 1 Ag and 1 Ac, and corners with 2 Ac and 7 Se. Through its 10 O, Ac shares a face with 1 Ag, edges with 1 Ag, 2 Ac and 3 Se, and corners with 2 Ag and 4 Se. Through its 4 O, Se1 shares edges with 2 Ac, and corners with 4 Ag and 1 Ac. Through its 4 O, Se2 shares an edge with 1 Ac, and corners with 3 Ag and 3 Ac.", "No moments survive from a start with parallel spins.", "The band gap is indirect, from a point near k = (0.5, −0.06, 0.29) to Γ. The least direct gap lies at Γ. Here k is in the reciprocal axes of the conventional cell."]}, "run_times": {"relaxation_and_ground_state": ["The learned potential PET-MAD, first guess at the structure, which DFT may not use (24 atoms): 30 s on 4 vCPUs (AMD EPYC).", "r²SCAN single point, 3 runs (24 atoms): from 28 s (120 k-points) to 63 s (36 k-points, spin-polarised) on 16 vCPUs (Intel Xeon), summing to 2.2 min.", "r²SCAN single point (24 atoms, 3×3×3 k-mesh): 48 s on 4 vCPUs (Intel Xeon).", "r²SCAN relaxation, 3 runs (24 atoms): from 30 s (3×3×3 k-mesh, 2 steps) to 2.6 min (3×3×3 k-mesh, 16 steps) on 16 vCPUs (Intel Xeon), summing to 5.1 min.", "r²SCAN single point with band energies, 2 runs (24 atoms, 36 k-points): 12 s (bands at 22 k-points) and 47 s (bands at 105 k-points) on 16 vCPUs.", "r²SCAN+SOC single point with band energies (24 atoms, 3×3×3 k-mesh, bands at 15 k-points): 4.0 min on 16 vCPUs (Intel Xeon).", "Together these used 3.4 vCPU-hours."]}}